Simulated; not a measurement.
{"formula": "La3Se4", "space_group": "I-43d", "property": "relaxed structure and ground state", "method": {"name": "r²SCAN", "program": "dft", "in_general": "The crystal is relaxed with density functional theory in a plane-wave PAW code, using r²SCAN, a meta-GGA functional, with spin. DFT starts from a learned potential's guess (PET-MAD or PET-OMat) where that lies near the starting structure, and from the starting structure too where the guess goes far. A few collinear magnetic orders are tried wherever a moment survives, and the relaxation keeps the starting symmetry unless such an order lowers it. All this is at 0 K, for perfectly ordered crystals, without zero-point energy, spin–orbit coupling, a Hubbard U or long-range dispersion forces."}, "structure": {"cell": {"a": 9.104}, "sites": [["La", "12a", 0.375, 0, 0.25], ["Se", "16c", 0.0746, 0.0746, 0.0746]], "relaxed_in": "r²SCAN", "starting_structure": "a measured one from the Crystallography Open Database", "before_relaxation": {"space_group": "I-43d", "cell": {"a": 9.06}, "sites": [["La", "12a", 0.375, 0, 0.25], ["Se", "16c", 0.075, 0.075, 0.075]]}}, "values": {"volume_Å3_per_atom": 26.95, "density_g_per_cm3": 6.45, "formation_energy_eV_per_atom": -2.304, "cohesive_energy_eV_per_atom": 5.43, "band_gap_eV": 0.0, "magnetic_order": "none"}, "measured": ["Measured at an unlisted temperature: a = 9.060 Å (Solid Compound of Transition Elements, Int. Conference Stuttgart 1979, page 114, 1973; COD 1537932). The relaxed volume is 1.5% larger. In the measured cell, the relaxed fractional coordinates put every atom within 0.01 Å of its measured place."], "notes_on_the_results": {"notes": ["Relaxed La₃Se₄: space group I-43d, 14 atoms in the primitive cell, 26.95 Å³ per atom, 6.45 g/cm³", "Neighbours: La has 8 Se (4 at 3.07 and 4 at 3.24 Å). Se has 6 La (3 at 3.07 and 3 at 3.24 Å).", "Formation energy: −2.304 eV per atom, from double hcp La (space group P6_3/mmc) and trigonal Se (space group P3_121).", "Magnetism: no moments. No lower state came from starting with parallel or opposed spins.", "Band gap (r²SCAN): none, so it is a metal. The density of states at the Fermi level, averaged over about 0.1 eV, is 0.97 per eV per atom."]}, "run_times": {"this_calculation": ["r²SCAN single point, 9 runs (14 atoms): from 11 s (108 k-points, light settings) to 61 s (5×5×5 k-mesh, spin-polarised, light settings) on 4 vCPUs, summing to 4.3 min.", "r²SCAN single point, 3 runs (spin-polarised, light settings): from 30 s (14 atoms, 5×5×5 k-mesh) to 2.5 min (28 atoms, 64 k-points) on 16 vCPUs, summing to 3.6 min.", "r²SCAN relaxation (14 atoms, 5×5×5 k-mesh, 4 steps): 10 s on 16 vCPUs (AMD EPYC).", "r²SCAN single point with band energies (14 atoms, 5×5×5 k-mesh, bands at 39 k-points): 15 s on 16 vCPUs (Intel Xeon).", "Together these used 81 vCPU-minutes."]}}